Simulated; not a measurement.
{"formula": "FeV6Sb3O24", "space_group": "R3", "property": "Mössbauer parameters", "of": {"nucleus": "121Sb"}, "method": {"name": "r²SCAN", "program": "dft", "known_error": "In our tests its isomer shifts missed 16 measured ones by 0.5 mm/s on average, and its quadrupole couplings missed 83 measured ones of various elements, three of them Sb's, by 10% in the median."}, "notes": ["Those differ slightly, which adds to the error of any difference between the runs, and can by itself fail a check.", "The parameters are for atoms at rest. Velocities are for the γ ray of 37.13 keV. They are calculated without the U, on the structure and in the magnetic order that r²SCAN+U gave. The coupling is eQVzz, for the ground level's tabulated quadrupole moment Q of −543 mb (Stone, IAEA, INDC(NDS)-0833, 2021). A site's number counts its element's sites in the structure's order.", "The hyperfine field rests on the calculated magnetic order, leaves out its orbital and dipolar parts, and isn't given as a value. At Sb in Pd₂MnSb it was 15% too large (Phys. Rev. C 13, OSTI 7362589).", "The isomer shift is against InSb, from the density at the nucleus by a straight line that is fitted to the measured shifts of 16 sites. In our tests that line put InSb itself at +0.47 mm/s, and not at zero. How well it ranks similar crystals hasn't been tested.", "Spin–orbit coupling is left out, which can move the gradients at and beside Sb. In our tests it moved some heavy elements' by next to nothing, and Bi's in Bi₂Se₃ by over half.", "The gradients are those of the magnetic state, whose order, uneven filling of the orbitals or slight distortion can give a site a gradient or an asymmetry that the structure's symmetry forbids.", "The remaining notes are on the crystal's structure and ground state.", "In our tests on oxides, the gap in r²SCAN with a U missed measured ones by 0.5 eV on average, and was about as often too wide as too narrow.", "r²SCAN+U can choose the wrong magnetic order, or give one to a crystal that really has none."], "caution": "The crystal's structure or ground state is in some doubt; see the notes after the results.", "structure": {"cell": {"a": 8.873, "c": 23.409}, "sites": [["Fe", "3a", 0, 0, -0.0039], ["V", "9b", 0.001, 0.2829, 0.1055], ["V", "9b", 0.0036, 0.718, 0.6042], ["Sb", "3a", 0, 0, 0.2095], ["Sb", "3a", 0, 0, 0.5006], ["Sb", "3a", 0, 0, 0.7141], ["O", "9b", -0.0162, 0.168, 0.7641], ["O", "9b", 0.0112, 0.1876, 0.0464], ["O", "9b", 0.0765, 0.8674, 0.2563], ["O", "9b", 0.0783, 0.8708, 0.5497], ["O", "9b", 0.1473, 0.6544, 0.6129], ["O", "9b", 0.1549, 0.6731, 0.3332], ["O", "9b", 0.2002, 0.4606, 0.8274], ["O", "9b", 0.206, 0.4585, 0.1197]], "relaxed_in": "r²SCAN+U (U = 2.5 eV on Fe and 1 eV on V)", "starting_structure": "a guess, made by putting other elements into another crystal's structure, and relaxing or resizing it with learned potentials"}, "values": {"sites": {"Sb1": {"isomer_shift_mm_per_s": 9.05, "quadrupole_coupling_mm_per_s": -0.14, "Vzz_1e21_V_per_m2": 0.33, "asymmetry": 0, "Vzz_axis": "along c", "contact_hyperfine_field_T": null}, "Sb2": {"isomer_shift_mm_per_s": 8.97, "quadrupole_coupling_mm_per_s": -0.08, "Vzz_1e21_V_per_m2": 0.193, "asymmetry": 0, "Vzz_axis": "along c", "contact_hyperfine_field_T": null}, "Sb3": {"isomer_shift_mm_per_s": 9.33, "quadrupole_coupling_mm_per_s": 0.08, "Vzz_1e21_V_per_m2": -0.175, "asymmetry": 0, "Vzz_axis": "along c", "contact_hyperfine_field_T": null}}, "mean_isomer_shift_mm_per_s": 9.12}, "ground_state": {"method": "r²SCAN+U", "program": "dft", "energy_above_hull_meV_per_atom": 0, "magnetic_order": "ferromagnetic", "kind_of_order_is_decided_in_this_method": false}, "notes_on_the_results": {"notes": ["At Sb1 the calculation gives a contact hyperfine field of +0.3 T, counted as positive along the crystal's net spin moment.", "At Sb2 the calculation gives a contact hyperfine field of +1.2 T, counted as positive along the crystal's net spin moment.", "At Sb3 the calculation gives a contact hyperfine field of +1.2 T, counted as positive along the crystal's net spin moment.", "By Löwdin's projections, Sb1's valence shell holds 0.94 s and 1.69 p electrons, of which the p orbital along the axis of Vzz holds 0.56 electrons, and the two across it 0.56 each on average; Sb2's valence shell holds 0.94 s and 1.70 p electrons, of which the p orbital along the axis of Vzz holds 0.57 electrons, and the two across it 0.57 each on average; Sb3's valence shell holds 0.92 s and 1.68 p electrons, of which the p orbital along the axis of Vzz holds 0.56 electrons, and the two across it 0.56 each on average. These counts move charge from anions to cations, so they compare only between sites with like neighbours, and to about 0.03 electron. In our tests an imbalance of under 0.2 electron followed the gradient poorly. In a few test crystals an s electron was worth about −19 mm/s of shift, and a p electron +1.", "The remaining notes are on the crystal's structure and ground state.", "The magnetic order is undecided, since the lowest states are too close to rank with confidence. The spins lie 8.9 Å or more apart and hardly couple, so they would be paramagnetic at all but the lowest temperatures.", "The gap depends on the order: in r²SCAN+U and on the same k-points, another state, with opposed spins and no net moment, has a gap that is 0.05 eV wider."]}, "run_times": {"this_property": ["r²SCAN single point, 2 runs (34 atoms, spin-polarised): 16 s (25 k-points) and 48 s (98 k-points) on 16 vCPUs (AMD EPYC).", "r²SCAN single point with electric field gradients (34 atoms, 98 k-points, spin-polarised): 81 s on 16 vCPUs (AMD EPYC).", "r²SCAN single point (34 atoms, 98 k-points, spin-polarised): 99 s on 16 vCPUs (AMD EPYC).", "Together these used 65 vCPU-minutes."]}}